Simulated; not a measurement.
{"formula": "CuSn(SO4)2", "space_group": "P-1", "property": "refractive index and optical absorption", "method": {"name": "r²SCAN by independent particles, moved to HSE06's gap, without excitons, local fields, phonons or spin–orbit coupling", "program": "dft", "known_error": "We have no test on magnets, and in our tests on 54 other crystals with direct gaps over 1.2 eV, it missed the refractive index measured below the gap by 3% on average."}, "notes": ["The onsets share the error of HSE06's gap. In our tests on nine magnetic oxides of copper, HSE06's gap was always wider than the measured one, by 1.4 eV on average.", "The remaining notes are on the crystal's structure and ground state.", "r²SCAN binds monovalent Cu in oxides too weakly against divalent Cu and the metal, by about 0.1 eV for each Cu atom in our test against measurement. So it makes Cu₂O unstable against CuO and Cu, though the real one is stable.", "r²SCAN can choose the wrong magnetic order, or give one to a crystal that really has none."], "caution": "Some of these results are doubtful; see the notes after them.", "values": {"refractive_index_at_long_wavelengths": 1.82, "electronic_permittivity": 3.32, "refractive_index_at_589_nm": 1.85, "refractive_index_at_589_nm_by_polarisation": {"at 51° from b": 1.79, "at 52° from c": 1.86, "at 24° from a": 1.9}, "birefringence_at_long_wavelengths": 0.093, "birefringence_at_589_nm": 0.106, "abbe_number": 40, "onset_of_direct_absorption_at_1_per_μm_eV": 3.98, "onset_above_band_gap_eV": 0.09, "onset_of_direct_absorption_at_10_per_μm_eV": 4.82, "direct_absorption_at_589_nm_per_μm": 0, "efficiency_of_an_ideal_solar_cell_0.5_μm_thick_by_direct_absorption_percent": 0.0}, "structure": {"cell": {"a": 4.687, "b": 4.789, "c": 7.61, "alpha": 76.24, "beta": 72.5, "gamma": 61.76}, "sites": [["Cu", "1a", 0, 0, 0], ["Sn", "1h", 0.5, 0.5, 0.5], ["S", "2i", 0.2755, 0.2395, 0.2388], ["O", "2i", 0.0032, 0.2531, 0.17], ["O", "2i", 0.1943, 0.1701, 0.4449], ["O", "2i", 0.2932, 0.547, 0.1933], ["O", "2i", 0.4022, 0.0256, 0.8325]], "relaxed_in": "r²SCAN", "starting_structure": "a calculated one from the Alexandria database"}, "ground_state": {"method": "r²SCAN", "program": "dft", "energy_above_hull_meV_per_atom": 81, "magnetic_order": "antiferromagnetic"}, "notes_on_the_results": {"notes": ["Every transition is moved up by 2.59 eV, which makes the least direct gap 3.96 eV, as in HSE06. The band gap in HSE06 is 3.89 eV, and without phonons nothing is absorbed between the two.", "The transition across r²SCAN's least direct gap is forbidden or nearly so: its Kane energy 2|p|²/m is under 0.01 eV. No transition at that point up to 3.0 eV higher has a mean Kane energy of 1 eV.", "Some polarisation reaches 1 per μm at 3.97 eV, but from 4.12 to 4.43 eV none does, and only at 4.82 eV do they all. The first polarisation lies at 61° from b and the last at 51° from b, 63° apart. In between, the strongest absorption falls back to 0.00 per μm, at 4.27 eV.", "Up to 11 eV, the mean ε₂, smoothed by 0.1 eV, has peaks of 1.3 at 5.4 eV, 4.3 at 8.4 eV and 4.0 at 9.1 eV.", "The shift exceeds the gap that it corrects, so the strength of the absorption near the edge is uncertain. Where that absorption is strong, the index is uncertain too, even at long wavelengths. In a magnet one shift for all transitions is crude, and those within an ion's own shell, which colour many such crystals, are missing. Local fields, which are strong in a molecule or a molecular ion, would lower the index most along its bonds, and can halve the birefringence.", "A weaker band lies below the main absorption, and the onset at 1 per μm may be either's.", "The remaining notes are on the crystal's structure and ground state.", "The crystal's relaxation began in space group R-3 with 12 atoms in the primitive cell, and didn't keep that symmetry.", "Without a U, the gap in r²SCAN of a compound with moments on an open d shell can be several times too narrow."]}, "run_times": {"this_property": ["HSE06 single point with band energies (24 atoms, 30 k-points, bands at 6 k-points, spin-polarised): 32 s on 16 vCPUs (AMD EPYC).", "r²SCAN single point with independent-particle optics (24 atoms, 144 k-points, 158 bands, k·p interpolation between the k-points, spin-polarised): 83 s on 16 vCPUs (AMD EPYC).", "r²SCAN single point with independent-particle optics (24 atoms, 144 k-points, 1 k-point for the optics, 31 empty bands, spin-polarised): 46 s on 16 vCPUs (AMD EPYC).", "Together these used 43 vCPU-minutes."]}}